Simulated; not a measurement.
{"compound": "In(C4H10NO)(tBu)2", "formula": "C12H28InNO", "g_per_mol": 317.2, "ligands_with_charges_guessed_from_their_bond_lengths": {"C4H10NO": "CNCCC[O-], bound by 1 N and 1 O in the start", "tBu": "C[C-](C)C, bound by 1 C in the start"}, "crystal": "This packing is hypothetical. The start is the measured structure of Ga(C4H10NO)(tBu)2 (at 153 K, Willner et al., 2008, doi:10.1039/b811792f; COD 7004763), with its Ga replaced by In. A real crystal of the compound, if there is one, may pack or join in another way, which would probably make it less volatile. As it's used here, it's in Pbcn and is made of molecules, with 8 C12H28InNO in a primitive cell.", "method": "Plane-wave PAW DFT in VASP 6.6.1, at 520 eV, without spin–orbit coupling. rev-vdW-DF2 relaxed the crystal, with its cell and in its starting symmetry unless a mode at Γ proved clearly unstable, and the free molecule. r²SCAN-D4, r²SCAN+rVV10 and, in all but the dearest crystals, PBE0-D4 are single points on those structures. The compound is taken to stay this crystal and to evaporate whole: melting, other crystal forms, the loss of a ligand and decomposition weren't calculated, so a value doesn't show that it can be sublimed. Each molecule is in a cube that keeps it over 9 Å from its images, with a dipole correction. The crystal's k-mesh is 2×1×1 for its energies, in a primitive cell of 9.9×16.0×19.4 Å, and repeats over at least 10.5 Å for its relaxation. PBE0's exact exchange is cut off at 7 Å in both phases. No larger or smaller molecule was tried in the vapour. Its vibrations weren't calculated, so it has no vapour pressure, and the crystal's stability is untested.", "known_errors": ["In a check against measurements, rev-vdW-DF2 met our marks for enthalpies and temperatures, but missed our mark for changes between like compounds. They're mostly halides, carbonyls, cyclopentadienyls and β-diketonates, with no amide or alkoxide. Some vibrations, single points and gases' shapes were redone after its first scores.", "On 69 measured crystals the enthalpy's mean error was 13% in rev-vdW-DF2, 13% in r²SCAN-D4, 19% in r²SCAN+rVV10 and 11% in PBE0-D4, with biases of +8%, +3%, +17% and +3%. Part of that is the measurements', as two of one compound differ by 13% on average, in the 39 that have several. In rev-vdW-DF2 the change between 92 like pairs was off by 14 kJ/mol (81% of its mean size), with the right sign in 40 of the 53 changes of 10 kJ/mol or more.", "On 29, the kelvins at which a measured pressure is reached were off by 8%, 12%, 8% and 12%, in that order of methods, and the pressures by a mean 1.0, 1.6, 1.0 and 1.7 powers of ten. For the 16 metal-organics, hypothetical packings included, log10 of the calculated pressure over the measured one averaged +1.2, +1.9, +0.1 and +2.4, and 9 M(acac)3's entropies of sublimation were 12 to 20% too high, which r²SCAN+rVV10's high enthalpies offset.", "Hypothetical packings were off by 24% in 25 enthalpies and 15% in 6 temperatures, in rev-vdW-DF2. The worst temperature, ZrBr4's, was off by -44%.", "A second DFT program, our DFT code, repeated 44 early crystals' static energies on the same structures. It differed by a mean 1.5% in r²SCAN+rVV10, but was always lower in rev-vdW-DF2: by 4 to 7% for compounds with carbon, and by up to 18% for halides.", "In small crystals, 680 eV (six tested) or finer grids (five) moved the static energies by 0.6% at most. Another 3 Å on the least vacuum and the mesh's least repeat (eleven) moved them by up to 0.3%, or 2% in SbI3. A larger cell for the vibrations moved six crystals' entropies by up to 1.6%, and their lowest optical modes by up to 7%, but in 39 whose first cell had forces of over 0.04 eV/Å it moved the entropy by up to 6%, and in 17 of those a low mode by 10 to 58%. ", "For a random 30 early molecules of over 35 atoms, a longer search of the gas's shapes, from another seed, gained at most 0.6 kJ/mol (0.3% of the static energy). "], "spin": {"net_unpaired_electrons": "0", "about": "No other spin of the crystal's own molecule was calculated."}, "sublimation": [{"change": "In(C4H10NO)(tBu)2, crystal → In(C4H10NO)(tBu)2, gas", "static_energy_kJ_per_mol": {"rev-vdW-DF2": 126.3, "r²SCAN-D4": 115.3, "r²SCAN+rVV10": 127.8, "PBE0-D4": 114.4, "range": "13.4 kJ/mol, 11% of their mean size"}, "enthalpy_at_298_K_kJ_per_mol_guessed_as_2RT_less": {"rev-vdW-DF2": 121.3, "r²SCAN-D4": 110.4, "r²SCAN+rVV10": 122.8, "PBE0-D4": 109.5, "range": "13.3 kJ/mol, 11% of their mean size"}}], "parts_of_the_first_static_energy_kJ_per_mol": {"parting_the_rigid_molecules_in_rev-vdW-DF2": 141.0, "their_relaxing_in_the_gas_in_rev-vdW-DF2": -14.7, "the_D4_term_of_r²SCAN-D4": 57.9, "the_D4_term_of_PBE0-D4": 92.4}, "in_rev-vdW-DF2": {"mean_bonds_Å": {"relaxed_crystal": {"In–O": 2.124, "In–C": 2.226, "In–N": 2.338}, "gas": {"In–O": 2.082, "In–C": 2.226, "In–N": 2.409}}, "crystal": {"density_g_per_cm3": 1.382, "short_contacts_between_molecules_Å": {"O···H": 1.79, "C···H": 2.6, "O···N": 2.79}, "space_group": "Pbcn", "hall_symbol": "-P 2n 2ab", "cell_Å_and_degrees": [9.859, 19.351, 15.986, 90.0, 90.0, 90.0], "fractional_sites": "In 0.2271 0.3508 0.0119; O 0.3091 0.2495 0.0190; N 0.0211 0.3133 0.0685; C 0.4832 0.4053 0.0906; C 0.2961 0.4929 0.0886; C 0.2989 0.4007 0.1975; C 0.3182 0.4071 0.8393; C 0.0778 0.4314 0.8751; C 0.1470 0.3119 0.8312; C 0.2796 0.2125 0.0931; C 0.1284 0.2008 0.1101; C 0.9356 0.3714 0.0972; C 0.0486 0.2644 0.1379; C 0.3317 0.4172 0.1063; C 0.1899 0.3768 0.8787; H 0.5447 0.4384 0.1329; H 0.5127 0.4185 0.0259; H 0.5135 0.3512 0.1021; H 0.1883 0.5040 0.1014; H 0.3172 0.5078 0.0232; H 0.3570 0.5277 0.1294; H 0.3274 0.3474 0.2150; H 0.1905 0.4081 0.2125; H 0.3566 0.4360 0.2392; H 0.2977 0.4223 0.7733; H 0.4029 0.3700 0.8383; H 0.3536 0.4540 0.8720; H 0.0593 0.4474 0.8092; H 0.1053 0.4784 0.9104; H 0.9805 0.4121 0.8998; H 0.0546 0.2881 0.8574; H 0.2271 0.2720 0.8319; H 0.1255 0.3246 0.7648; H 0.3246 0.2380 0.1491; H 0.3280 0.1607 0.0892; H 0.0807 0.1779 0.0540; H 0.1206 0.1619 0.1606; H 0.8391 0.3524 0.1239; H 0.9119 0.4054 0.0440; H 0.9895 0.4019 0.1450; H 0.1046 0.2923 0.1874; H 0.9501 0.2484 0.1654; H 0.9605 0.2860 0.0254"}, "gas": {"In(C4H10NO)(tBu)2": {"search": "The learned potential OrbMol-v2 relaxed 24 shaken starts, with any groups turned, and no other isomer tried. DFT relaxed the shape that it has in the crystal's start, and the potential's lowest. They ended within 0.3 kJ/mol.", "ligand_atoms_at_bonding_distance": "In has 2 C and 1 N and 1 O", "dipole_D": 4.43, "structure_Å": "In 0.288 -0.012 -0.156; O -0.829 -1.269 -1.385; N -1.829 0.630 0.796; C 2.444 -1.948 0.741; C 2.209 0.018 2.274; C 0.563 -1.860 2.380; C 1.338 1.124 -2.762; C 1.668 2.723 -0.855; C -0.607 2.394 -1.848; C -1.826 -2.091 -0.842; C -3.016 -1.318 -0.251; C -1.721 1.501 1.978; C -2.720 -0.535 1.026; C 1.449 -1.027 1.454; C 0.715 1.712 -1.492; H 3.130 -1.389 0.083; H 1.937 -2.711 0.128; H 3.071 -2.482 1.486; H 2.837 -0.481 3.042; H 1.531 0.705 2.809; H 2.881 0.630 1.650; H 0.003 -2.637 1.836; H -0.161 -1.243 2.937; H 1.190 -2.377 3.138; H 1.517 1.928 -3.507; H 0.682 0.373 -3.229; H 2.312 0.646 -2.561; H 1.252 3.169 0.065; H 1.872 3.558 -1.559; H 2.639 2.271 -0.596; H -1.073 2.887 -0.975; H -1.331 1.684 -2.283; H -0.437 3.192 -2.602; H -1.435 -2.774 -0.049; H -2.220 -2.751 -1.644; H -3.413 -0.634 -1.025; H -3.824 -2.035 -0.017; H -2.711 1.835 2.339; H -1.112 2.383 1.735; H -1.226 0.949 2.790; H -2.230 -1.186 1.769; H -3.667 -0.180 1.482; H -2.216 1.172 0.015"}}}, "run_times": ["r²SCAN single point on a molecule, to choose its spin, in VASP (43 atoms): 48 s on 16 vCPUs (AMD EPYC).", "rev-vdW-DF2 relaxation of a crystal and its cell in VASP (344 atoms): 3,485 s on 32 vCPUs (AMD EPYC).", "single points on a crystal, up to r²SCAN+rVV10, in VASP (344 atoms): 1,516 s on 32 vCPUs (Intel Xeon).", "single points on a crystal, up to PBE0, in VASP (344 atoms): 5,177 s on 32 vCPUs (Intel Xeon).", "rev-vdW-DF2 single point on a molecule in its crystal's shape, in VASP (43 atoms): 92 s on 16 vCPUs (Intel Xeon).", "a search of a molecule's shapes, with the learned potential OrbMol-v2 (43 atoms): 70 s on 8 vCPUs (Intel Xeon).", "rev-vdW-DF2 relaxation of a molecule in VASP, 2 runs (43 atoms): 493 to 687 s each on 16 vCPUs (AMD EPYC, Intel Xeon).", "single points on a molecule, up to r²SCAN+rVV10, in VASP (43 atoms): 394 s on 16 vCPUs (AMD EPYC).", "single points on a molecule, up to PBE0, in VASP (43 atoms): 460 s on 16 vCPUs (AMD EPYC)."]}